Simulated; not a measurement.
{"title": "Electromigration: the electrons' wind on Al as it jumps into a vacancy of Al2Ca", "method": "Plane-wave PAW DFT, at 570 eV with a Fermi–Dirac smearing of 0.1 eV and no spin–orbit coupling, in a cell of 96 sites at the cold lattice. r²SCAN relaxed this named jump's ends, from shaken starts, and its path, by a nudged elastic band of five images that also tried three routes to the side, and searched its start and top for lower electronic states. Other routes through the crystal weren't searched here. On a spline through that band, and with no further relaxation, 9 images (half of them by symmetry) gave self-consistent Hamiltonians on 4×4×4 k-points, which the program projected on s, p and d orbitals on 2×2×2. The highest energy is that of a parabola through the top three. The wind is from our own script, and not from that program. It sets each Hamiltonian into the infinite crystal, solves for the scattered waves at the Fermi level (broadened by 0.06 eV) to all orders, fills them as a current would with one relaxation time for all, and sums their work on the atom and its yielding neighbours. Between images it interpolates the Hamiltonians by a cubic, and takes more points of that wherever the force peaks. PBEsol, RPBE and LAK take the same path, scaled to each one's own volume of the crystal, and start from the same spin state. This is a jump in the bulk, whereas atoms in a thin line mostly move along its boundaries and faces. LAK's energies aren't given.", "our tests": "From cells of 64 sites to ones of 108 or 125, r²SCAN's K changed by 1 to 11% for the own atoms of Al, Cu and Mo, by 9 µΩ·cm (over half of a value near zero) for Rh's, and by 40% for Ni in NiAl. From about 100 sites to twice as many, it changed by 7% for that jump and by 4% for one of Al in CuAl2. Twice as many images changed it by 2% or less for Mn in Cu and Nb in Al3Nb, by 3 and 12 µΩ·cm (17% and nearly all, of values near zero) for Ir in IrAl and Rh in RhSi, and by 6 to 48% for Co in Cu, Rh, Ir, W and Co2Si, whose electronic state seems to switch on the way. A band of 11 images changed it by at most 5% in five crooked jumps, and twice the broadening raised Mo's by 11%. On unrelaxed jumps in PBEsol, a rough second route through the program's own linear response gave the force at the top within about 15% in Cu and Al and 35% in Mo. The single relaxation time is untested, and matters most where electrons and holes nearly cancel.", "lab check": "This method missed its lab check. Against 14 firmly measured effective charges times resistivities, nearly all in noble or simple metals, the main method had the wrong sign in 1 (sodium, whose cold cell distorted), and erred by a factor of 1.7 on average, with a wrong sign counted as tenfold. Against 14 less certain ones it had the wrong sign in 4, and the factor was 3.3. In transition metals its sign was wrong in 3 of 4. Most measurements include the direct force, and laboratories differ severalfold. We found none for Ru, Mo, Rh, Ir, W or a compound.", "host": {"formula": "Al2Ca", "structure": "C15", "space group": "Fd-3m (227)", "a, b and c in r²SCAN, Å": [7.984, 7.984, 7.984]}, "jump": {"sites": "from the Al site to another", "length, Å": 2.82, "in units of a, b and c": [0.0, 0.25, 0.25], "its path, in r²SCAN": "With its copies this jump leads through the whole crystal."}, "result": {"about": "K is the current's work over the whole jump, divided by the jump's length, the charge e and the current density. It's negative where the atom is pushed along the electrons' flow, towards the anode, and K over the metal's resistivity is the wind's part of this jump's effective charge Z*. The field's direct force isn't in it. An element's measured Z* combines all the jumps that carry it through the crystal, and a solute's also has the flow of vacancies around it.", "the wind's coefficient K, in µΩ·cm, for a current along the jump": {"r²SCAN": -323, "PBEsol": -288, "RPBE": -307, "LAK": -354}, "K with the Fermi level 0.05 eV lower and higher, in r²SCAN": [-315, -324], "direction": "As calculated, with the current along the jump, the wind pushes it along the electrons' flow in each method, and their range is 21% of their mean.", "the size of its mean force at 10 MA/cm², in r²SCAN, eV/µm": 0.32, "the highest energy over the start, with no current, eV": {"r²SCAN": 0.86, "PBEsol": 0.78, "RPBE": 0.74}, "rates": {"about": "The common logarithm of (kT/h) exp(−E/kT), per second, for this jump once the vacancy is there, with the highest energy as E. The prefactor is assumed, so it may be a power of ten or two off. In our tests, larger cells changed such barriers by up to 7%, or by up to about 2.5 powers of ten at 105 °C.", "105 °C": {"r²SCAN": 1.4, "PBEsol": 2.5, "RPBE": 3.0}, "400 °C": {"r²SCAN": 6.7, "PBEsol": 7.3, "RPBE": 7.6}}}, "along the path, in r²SCAN": {"the atom's progress along the jump at each image, Å": [-0.03, 0.31, 0.67, 1.04, 1.41, 1.78, 2.15, 2.51, 2.85], "energy at each image, eV": [0.0, 0.15, 0.46, 0.75, 0.86, 0.75, 0.46, 0.15, 0.0], "K in each stretch between images, µΩ·cm": [-247, -286, -338, -390, -391, -338, -287, -246], "its nearest atoms in r²SCAN, Å": {"at the start": ["1 Al at 2.78", "2 Al at 2.79", "2 Al at 2.84", "2 Ca at 3.28", "1 Ca at 3.30"], "at the top": ["2 Al at 2.61", "1 Ca at 3.05", "2 Ca at 3.08"]}, "the whole defect's resistivity, µΩ·cm per at.%": {"by our script, with Ziman's formula, along the jump": {"at the start": 21.7, "at the middle image": 23.3}, "at the start, as a mean over directions": {"by that formula": 17.1, "by the program's own solver, in r²SCAN": 16.7}}}, "series": ["The electrons' wind on the host atoms in conductors for wiring"], "structures, in r²SCAN": {"crystal": {"primitive vectors, Å": [[0.0, 3.9919, 3.9919], [3.9919, 0.0, 3.9919], [3.9919, 3.9919, 0.0]], "atoms, Å": ["Ca 0 0 0", "Ca 1.9959 1.9959 1.9959", "Al 4.9898 4.9898 4.9898", "Al 4.9898 2.9939 2.9939", "Al 2.9939 4.9898 2.9939", "Al 2.9939 2.9939 4.9898"], "supercell, in primitive vectors": [[1, 1, 1], [-1, 3, -1], [-1, -1, 3]]}, "the jump's two sites, Å": [[4.9898, 4.9898, 4.9898], [4.9898, 6.9857, 6.9857]], "the atom and its nearest at the start, from its first site": ["Al 0.044 -0.02 -0.021", "Al 0.008 -1.987 -1.986", "Al 2.018 -0.023 1.948", "Al 2.017 1.951 -0.021", "Al -1.999 0.006 -1.989", "Al -1.999 -1.989 0.007", "Ca 0.993 1.002 -2.987", "Ca 0.993 -2.988 1.003", "Ca 3.019 -1.024 -1.025", "Ca -0.997 2.994 -1.009", "Ca -0.999 -1.01 2.993", "Ca -3.006 0.996 0.998", "Al 3.982 1.988 -1.988", "Al 3.984 -1.988 1.988", "Al 1.989 -1.996 -3.995", "Al 1.991 -3.998 -1.996", "Al 1.988 -1.989 3.994", "Al 1.991 3.995 -1.99"], "the atom and its nearest at the top, from its first site": ["Al -0.049 1.01 1.007", "Al 2.124 2.024 -0.023", "Al 2.123 -0.026 2.021", "Ca -3.103 0.999 0.998", "Ca -1.038 3.06 -1.066", "Ca -1.039 -1.066 3.058", "Al -2.004 1.996 3.967", "Al -2.004 3.97 1.998", "Al -2.004 -0.002 -1.973", "Al -2.008 -1.977 -0.005", "Ca 0.99 4.964 0.983", "Ca 0.989 0.985 4.962", "Ca 0.989 1.014 -2.964", "Ca 0.99 -2.967 1.014", "Ca 3.014 2.999 2.998", "Ca 3.014 -1.006 -1.004", "Al -0.041 4.006 4.004", "Al -0.042 -2.008 -2.008", "Al 2.006 4.01 -2.012", "Al 2.003 -2.012 4.007"]}, "run_times": ["r²SCAN relaxation of the perfect crystal (6 atoms): 15 s on 8 vCPUs (AMD EPYC).", "r²SCAN relaxations and nudged elastic band in the DFT code (95 atoms): 2,231 s on 16 vCPUs (Intel Xeon 6975P-C).", "r²SCAN single points along a jump, with their models in local orbitals, in the DFT code (95 atoms): 2,399 s on 16 vCPUs (Intel Xeon 6975P-C).", "PBEsol stresses of the perfect crystal, for its volume, in the DFT code (6 atoms): 22 s on 8 vCPUs (Intel Xeon).", "PBEsol single points along a jump, with their models in local orbitals, in the DFT code (95 atoms): 1,715 s on 16 vCPUs (Intel Xeon 6975P-C).", "RPBE stresses of the perfect crystal, for its volume, in the DFT code (6 atoms): 20 s on 8 vCPUs (Intel Xeon).", "RPBE single points along a jump, with their models in local orbitals, in the DFT code (95 atoms): 1,189 s on 16 vCPUs (AMD EPYC 9R45).", "LAK stresses of the perfect crystal, for its volume, in the DFT code (6 atoms): 15 s on 8 vCPUs (Intel Xeon).", "LAK single points along a jump, with their models in local orbitals, in the DFT code (95 atoms): 1,350 s on 16 vCPUs (AMD EPYC 9R45).", "r²SCAN residual resistivity in the DFT code (95 atoms): 205 s on 16 vCPUs (Intel Xeon)."]}